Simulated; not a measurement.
{"formula": "NiRh4Si2", "space_group": "R-3m", "property": "magnetic ground state among collinear orders", "method": {"name": "r²SCAN", "program": "dft", "known_error": "On metals of V to Ni other than oxides and halides in our tests, it told rightly whether a magnet has a net moment or is an antiferromagnet in 82 of 96, made strong magnets' net moments 14% too large on average, and gave moments to 13 of 22 that have no magnetic order. Its competing phases and elements may have used any of our builds. Put on one zero, their energies agreed within 0.13 meV per atom in nine of ten, but about one magnetic run in fifty ended in another state."}, "notes": ["The moments are spins alone, and a site's is that within a sphere whose radius is about 0.4 of its atom's shortest bond.", "A label such as Rh1 counts that element's sites, in the structure's order.", "Moments that are too large can reverse the polarisation's sign, as they do in iron.", "In our tests r²SCAN made most magnetic metals' net moments too large, a few by over half. A weak moment can be several times too large, and even a large one may not be real."], "caution": "Some of these results are doubtful; see the notes after them.", "values": {"magnetic_order": "ferromagnetic", "kind_of_order_is_decided_in_this_method": false, "net_moment_μB_per_formula_unit": 1.4, "magnetisation_T": 0.17, "site_moments_μB": {"Ni": 0.9, "Rh1": 0.09, "Rh2": 0.22}, "spin_polarisation_at_fermi_level_percent": -12, "list_of_orders": [{"order": "parallel spins", "energy_meV_per_magnetic_atom": 0}, {"order": "spins opposed in none of the Ni–Ni pairs at 4.04 Å and half at 7.00 Å", "energy_meV_per_magnetic_atom": 7.8}, {"order": "spins opposed in 1/3 of the Ni–Ni pairs at 4.04 Å and 5/12 at 7.00 Å", "energy_meV_per_magnetic_atom": 15.5}, {"order": "spins opposed in 2/3 of the Ni–Ni pairs at 4.04 Å and 1/3 at 7.00 Å", "energy_meV_per_magnetic_atom": 20}]}, "structure": {"cell": {"a": 4.043, "c": 19.783}, "sites": [["Ni", "3a", 0, 0, 0], ["Rh", "6c", 0, 0, 0.1257], ["Rh", "6c", 0, 0, 0.3752], ["Si", "6c", 0, 0, 0.247]], "relaxed_in": "r²SCAN", "starting_structure": "a calculated one from the Alexandria database"}, "ground_state": {"method": "r²SCAN", "program": "dft", "energy_above_hull_meV_per_atom": 13}, "notes_on_the_results": {"notes": ["By their coarse meshes of k-points, the list's energies can be several meV off.", "The polarisation is averaged over about 0.1 eV, and is negative since it favours the minority spin.", "The magnetic order is undecided, since the lowest states are too close to rank with confidence. One of them has opposed spins and no net moment, and the values are for another.", "This is the lowest state found from eight collinear starts. The list's distances and energies, per Ni, are from rougher runs with fewer k-points, on the structure relaxed from parallel spins. With the full k-points, and relaxed only where that promised a gain, the best other state lies 3.7 meV per Ni higher. The list leaves out further states, from +31 up."]}}